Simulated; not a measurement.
{"formula": "Sr3Au8Ge3", "space_group": "Pnnm", "property": "vacancy", "of": {"defect": "Sr vacancy", "site": ["Sr", "4g", 0.0066, 0.2976, 0], "charge": 0}, "method": {"name": "r²SCAN supercell, relaxed in a fixed cell", "program": "dft", "known_error": "In 25 pure metals the vacancy's energy was 0.3 eV from the measured one on average and up to 1.1 eV off; no alloy or metallic compound was checked, and of magnetic compounds only two oxides, whose O vacancies were 0.3 and 0.9 eV too high."}, "notes": ["It is in a supercell of 84 atoms that repeats every 9.3 Å.", "Its cell was run without spin, so no moment was looked for.", "In the compound the chemical potential of Sr is at most its element's, and wherever it is lower, the vacancy costs less by as much.", "An element's sites are numbered in the order in which the structure lists them.", "The values leave out spin–orbit coupling."], "values": {"formation_energy_with_its_atom_put_in_its_element_eV": 3.22, "the_same_with_no_atom_moved_eV": 3.54, "element_as": "fcc Sr (space group Fm-3m, ferromagnetic in r²SCAN, unlike the real metal; the moments lower that metal by about 8 meV per Sr atom)", "change_of_net_moment_muB": null}, "structure": {"cell": {"a": 9.311, "b": 14.045, "c": 4.592}, "sites": [["Sr", "2a", 0, 0, 0], ["Sr", "4g", 0.0066, 0.2976, 0], ["Au", "4g", 0.1879, 0.5, 0], ["Au", "4g", 0.2753, 0.1279, 0], ["Au", "4g", 0.2889, 0.864, 0], ["Au", "4g", 0.3926, 0.3507, 0], ["Ge", "2d", 0, 0.5, 0.5], ["Ge", "4g", 0.3354, 0.674, 0]], "relaxed_in": "r²SCAN", "starting_structure": "a guess, made by putting other elements into another crystal's structure, and relaxing or resizing it with learned potentials"}, "ground_state": {"method": "r²SCAN", "program": "dft", "energy_above_hull_meV_per_atom": 31, "magnetic_order": "none"}, "notes_on_the_results": {"notes": ["Of the sites that DFT relaxed, the cheapest is Sr2.", "Relaxing moves the nearest atoms: 11 Au by between 0.42 Å inwards and 0.16 Å outwards; 5 Ge by 0.02 to 0.23 Å inwards.", "A learned potential (PET-OMat) gave DFT its first guesses, and found no other low minimum by pushing the atoms around this vacancy. From the undistorted crystal, DFT reached the same energy. Also relaxed: Sr1, 0.08 eV higher (its largest move is Au's 0.30 Å)."]}, "run_times": {"this_property": ["The learned potential PET-OMat, relaxations of a supercell with a vacancy (83 atoms, 2 defect positions): 34 s on 16 vCPUs (Intel Xeon).", "r²SCAN relaxation in a fixed cell, 4 runs (12 k-points): from 2.1 min (83 atoms, 5 steps) to 5.1 min (83 atoms, 6 steps) on 16 vCPUs (Intel Xeon), summing to 13 min.", "r²SCAN single point, 6 runs: from 37 s (28 atoms, 270 k-points) to 15 min (83 atoms, 90 k-points) on 16 vCPUs, summing to 37 min.", "r²SCAN single point (28 atoms, 36 k-points): 58 s on 4 vCPUs (Intel Xeon).", "Together these used 13 vCPU-hours.", "Its runs, timed or not, include those on the perfect crystal, but not any shared ones behind its element's energy."]}}